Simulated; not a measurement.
{"formula": "NaLiY2F8", "space_group": "Cmcm", "property": "elastic stiffness", "method": {"name": "r²SCAN, from the stresses under small strains with the atoms relaxed, at 0 K", "program": "dft", "known_error": "In our tests of r²SCAN on semiconductors and insulators without moments, the bulk modulus was typically 6% from the measured one (167 crystals), and the shear modulus 4%, mostly too high (57)."}, "notes": ["The remaining notes are on the crystal's structure and ground state.", "The gap of a halide in r²SCAN is typically 25 to 35% too narrow, by our tests."], "caution": "Some of these results are doubtful; see the notes after them.", "structure": {"cell": {"a": 10.447, "b": 8.275, "c": 7.017}, "sites": [["Na", "4c", 0, 0.3388, 0.25], ["Li", "4a", 0, 0, 0], ["Y", "8g", 0.1864, 0.7358, 0.25], ["F", "4c", 0, 0.6067, 0.25], ["F", "4c", 0, 0.913, 0.25], ["F", "8g", 0.2175, 0.4712, 0.25], ["F", "16h", 0.1371, 0.1996, 0.0514]], "relaxed_in": "r²SCAN", "starting_structure": "a measured one from the Crystallography Open Database"}, "values": {"bulk_modulus_GPa": null, "shear_modulus_GPa": null, "young_modulus_GPa": null, "poisson_ratio": null, "elastically_stable": null, "elastic_constants_GPa": null, "density_g_per_cm3": 3.94}, "ground_state": {"method": "r²SCAN", "program": "dft", "energy_above_hull_meV_per_atom": 15, "magnetic_order": "none"}, "notes_on_the_results": {"notes": ["A strain of about 1% moves atoms by up to 0.26 Å, too far for the stresses to be taken as linear in it, so there are no reliable elastic constants. The crystal is very soft along that motion, or unstable. Atoms of the site F1, counting that element's sites in the structure's order, move furthest, one of them roughly along c, under the strain ε₁ = −1%, ε₄ = −1.5% (x along a and y in the plane of a and b).", "A linear fit to the stresses all the same gives, in GPa, C₁₁ = 137, C₁₂ = 51.1, C₁₃ = 39.1, C₂₂ = 157, C₂₃ = 34.3, C₃₃ = 157, C₄₄ = −3.5, C₅₅ = 37.4, C₆₆ = 27.1 (atoms relaxed under strains of about 1%, x along a and y in the plane of a and b). By those the crystal would be mechanically unstable, but such a fit can't show that it is. These numbers may be far off, and don't count as results."]}, "run_times": {"this_property": ["r²SCAN relaxation in a fixed cell for the elastic constants, 6 runs (24 atoms, 60 k-points): from 14 s (4 steps) to 20 s (5 steps) on 16 vCPUs (AMD EPYC), summing to 1.8 min."]}}